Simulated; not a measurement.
{"formula": "C16H12O3", "space_group": "P2_1", "property": "refractive index and optical absorption", "method": {"name": "r²SCAN+rVV10 by independent particles, moved to HSE06's gap, without excitons, local fields, phonons or spin–orbit coupling", "program": "dft", "known_error": "In our tests on three crystals of molecules or rare-gas atoms the refractive index was 6 to 9% too high, partly because their relaxed cells are denser than the measured ones."}, "notes": ["Local fields, which are strong in a molecule or a molecular ion, would lower the index most along its bonds, and can halve the birefringence, though they hardly changed a carbonate's.", "The onsets rest on HSE06's gap, which is too narrow in such crystals, and leave out excitons, which lower a real edge and so take back much of that error, or reverse it. In our two tests, that gap lay 0.3 and 0.4 eV above the measured edge of absorption.", "Coordinates of k are in the reciprocal axes of the conventional cell."], "caution": "The crystal's structure or ground state is in some doubt; see the notes after the results.", "values": {"refractive_index_at_long_wavelengths": 1.9, "electronic_permittivity": 3.6, "refractive_index_at_589_nm": 2.04, "refractive_index_at_589_nm_by_polarisation": {"at 28° from c": 1.92, "along b": 2.02, "at 22° from a": 2.16}, "birefringence_at_long_wavelengths": 0.252, "birefringence_at_589_nm": 0.247, "abbe_number": null, "onset_of_direct_absorption_at_1_per_μm_eV": 2.49, "onset_above_band_gap_eV": 0.01, "onset_of_direct_absorption_at_10_per_μm_eV": 2.63, "direct_absorption_at_589_nm_per_μm": 0, "efficiency_of_an_ideal_solar_cell_0.5_μm_thick_by_direct_absorption_percent": 12.7}, "structure": {"cell": {"a": 8.735, "b": 4.803, "c": 13.633, "beta": 96.07}, "sites": [["C", "2a", 0.0387, 0, 0.3182], ["C", "2a", 0.054, 0.0687, 0.868], ["C", "2a", 0.0531, 0.2032, 0.2372], ["C", "2a", 0.0724, 0.8797, 0.7924], ["C", "2a", 0.079, 0.5874, 0.0862], ["C", "2a", 0.162, 0.6391, 0.4306], ["C", "2a", 0.1725, 0.8246, 0.3526], ["C", "2a", 0.1918, 0.217, 0.1914], ["C", "2a", 0.2036, 0.4124, 0.1145], ["C", "2a", 0.2229, 0.8855, 0.7489], ["C", "2a", 0.2855, 0.4687, 0.462], ["C", "2a", 0.3081, 0.84, 0.3072], ["C", "2a", 0.323, 0.0317, 0.2236], ["C", "2a", 0.3424, 0.63, 0.9948], ["C", "2a", 0.4205, 0.4823, 0.4157], ["C", "2a", 0.432, 0.6681, 0.3392], ["H", "2a", 0.0565, 0.6298, 0.4657], ["H", "2a", 0.0853, 0.7387, 0.0282], ["H", "2a", 0.1492, 0.2067, 0.8917], ["H", "2a", 0.2064, 0.9369, 0.6704], ["H", "2a", 0.2541, 0.5928, 0.9333], ["H", "2a", 0.2829, 0.6861, 0.7546], ["H", "2a", 0.2969, 0.0427, 0.7875], ["H", "2a", 0.2764, 0.327, 0.523], ["H", "2a", 0.3294, 0.8398, 0.0238], ["H", "2a", 0.4551, 0.607, 0.9691], ["H", "2a", 0.4644, 0.1832, 0.6974], ["H", "2a", 0.483, 0.8483, 0.5599], ["O", "2a", 0.0812, 0.4755, 0.6432], ["O", "2a", 0.3339, 0.4261, 0.0707], ["O", "2a", 0.4423, 0.0288, 0.1835]], "relaxed_in": "r²SCAN+rVV10", "starting_structure": "a measured one from the Crystallography Open Database"}, "ground_state": {"method": "r²SCAN+rVV10", "program": "dft", "energy_above_hull_meV_per_atom": 216, "magnetic_order": "none"}, "notes_on_the_results": {"notes": ["Every transition is moved up by 0.70 eV, which makes the least direct gap 2.48 eV, as in HSE06. That is also its band gap.", "The transition across r²SCAN+rVV10's least direct gap, at the zone-boundary point k = (0.5, 0, 0), is weak: its Kane energy 2|p|²/m is 0.20 eV, as a mean over polarisations. The first transition at that point whose mean Kane energy is 1 eV or more lies 1.71 eV higher.", "Some polarisation reaches 1 per μm at 2.48 eV, and at 3.49 eV all of them do, a spread of 1.01 eV. The first polarisation lies along b and the last at 28° from a, 90° apart.", "Up to 9 eV, the mean ε₂, smoothed by 0.1 eV, has 9 peaks, of which the lowest in energy and the most prominent are 1.2 at 2.7 eV, 6.3 at 4.2 eV, 3.8 at 5.6 eV and 3.3 at 6.0 eV.", "The mean index rises by 0.3383 from 656 to 486 nm, for an Abbe number of 3.1, which doesn't count, since the crystal absorbs at or near those wavelengths.", "Sunlight (AM1.5G) offers 6.4 mA/cm² above the band gap of 2.48 eV, of which a film 500 nm thick on a mirror, with no reflection at its front, absorbs 6.3. With only the radiative loss of a perfect absorber with that gap, a film's efficiency would be 12.7%.", "The remaining notes are on the crystal's structure and ground state.", "In our tests on crystals of molecules, so narrow a gap in r²SCAN+rVV10 was typically 25 to 40% narrower than HSE06's, which may itself be too narrow."]}, "run_times": {"this_property": ["HSE06 single point with band energies (62 atoms, 18 k-points, bands at 6 k-points): 55 s on 32 vCPUs (Intel Xeon).", "r²SCAN+rVV10 single point with independent-particle optics (62 atoms, 30 k-points, 237 bands, k·p interpolation between the k-points): 71 s on 16 vCPUs (Intel Xeon).", "r²SCAN+rVV10 single point with independent-particle optics (62 atoms, 30 k-points, 1 k-point for the optics, 79 empty bands): 44 s on 16 vCPUs (Intel Xeon).", "Together these used 60 vCPU-minutes."]}}